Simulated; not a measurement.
{"formula": "SrAl2Si2O8", "space_group": "P-3c1", "property": "lattice thermal conductivity", "of": {"temperature_K": 600}, "method": {"name": "the phonons' Boltzmann equation with three-phonon, four-phonon and isotope scattering, and wave-like tunnelling between branches, on forces from r²SCAN", "program": "The DFT code, phono3py 4.13 and FourPhonon 1.3, with our own scripts for the force constants", "known_error": "In our test of r²SCAN near 300 K on 44 crystals that are bonded in three dimensions, it lay typically 13% above single crystals' measured values and 50% above polycrystals', and one in ten was off by a factor of 2."}, "notes": ["The crystal is taken as perfectly ordered, and any mixing of its elements on one kind of site, as in a solid solution, would usually lower the conductivity, and greatly if their masses differ widely.", "The conductivity is a mean over directions, for the perfect lattice as it is at 0 K, whether or not that survives to this temperature.", "The force constants were fitted to the forces in 54 randomly displaced supercells, with Born charges found by perturbation theory with r²SCAN.", "The strongest bonds set the cubic forces' share, which says little of a loosely held atom.", "The carriers' medians are weighted by the heat that each mode carries, and that of the free path needn't be the product of the other two. These medians follow whichever modes still carry the heat, so more scattering can raise them.", "Branches are counted from the lowest at each wavevector.", "The phonons' mesh has 243 wavevectors, and a listed mode's share of the heat is that of all its equivalent wavevectors together. The modes nearest Γ also stand for the longer waves that the mesh misses, so their shares, and those of the lowest frequencies, depend on the mesh.", "Tunnelling between branches is in the conductivity, and is left out of the shares of the heat and of the medians.", "An element's sites are numbered in the order in which the structure lists them.", "Wavevectors q are in the reciprocal axes of the conventional cell.", "The remaining notes are on the crystal's structure and ground state.", "The gap in r²SCAN is typically 20 to 30% too narrow, by our tests."], "values": {"conductivity_W_per_m_K": 3.5, "conductivity_by_axis_W_per_m_K": {"a": 4.0, "b": 4.0, "c": 2.4}, "isotopically_pure_conductivity_W_per_m_K": 3.5, "conductivity_in_100_nm_grains_W_per_m_K": 3.0, "conductivity_by_axis_within_one_100_nm_grain_W_per_m_K": {"a": 3.6, "b": 3.6, "c": 2.0}, "frequency_below_which_heat_is_carried_in_100_nm_grains_cm-1": {"50%": 112, "90%": 472}, "percent_of_heat_by_the_lowest_three_branches_in_100_nm_grains": 34, "lattice_thermal_diffusivity_mm2_per_s": 1.3, "isochoric_heat_capacity_MJ_per_m3_K": 2.62, "heat_carriers": {"median_free_path_nm": 5.7, "median_speed_km_per_s": 3.1, "median_lifetime_ps": 2.5, "percent_of_heat_capacity_that_carries_half_the_heat": 2.9}, "frequency_below_which_heat_is_carried_cm-1": {"50%": 89, "90%": 426}, "percent_of_heat_by_frequency_cm-1": {"0 to 100": 53, "100 to 200": 19, "200 to 300": 11, "300 to 400": 6, "400 to 500": 3, "500 to 600": 1, "600 to 700": 2, "over 700": 5}, "percent_of_heat_by_branch": {"1": 12, "2": 20, "3": 8, "4": 4, "5": 9, "6": 2, "7 to 78": 46}, "modes_that_carry_the_most_heat": [{"branch": 2, "at": "q = (1/9, 0, 0)", "equivalent_wavevectors": 6, "frequency_cm-1": 32, "speed_km_per_s": 3.5, "lifetime_ps": 23, "percent_of_heat": 5.2}, {"branch": 3, "at": "q = (1/9, 0, 0)", "equivalent_wavevectors": 6, "frequency_cm-1": 61, "speed_km_per_s": 6.4, "lifetime_ps": 5.7, "percent_of_heat": 4.2}, {"branch": 2, "at": "q = (1/9, 0, 1/3)", "equivalent_wavevectors": 6, "frequency_cm-1": 43, "speed_km_per_s": 3.6, "lifetime_ps": 17, "percent_of_heat": 3.4}, {"branch": 2, "at": "q = (0, 1/9, 1/3)", "equivalent_wavevectors": 6, "frequency_cm-1": 44, "speed_km_per_s": 3.6, "lifetime_ps": 16, "percent_of_heat": 3.2}, {"branch": 5, "at": "q = (0, 0, 1/3)", "equivalent_wavevectors": 2, "frequency_cm-1": 49, "speed_km_per_s": 6.5, "lifetime_ps": 9.4, "percent_of_heat": 2.5}, {"branch": 1, "at": "q = (1/9, 0, 1/3)", "equivalent_wavevectors": 6, "frequency_cm-1": 39, "speed_km_per_s": 3.4, "lifetime_ps": 11, "percent_of_heat": 1.9}, {"branch": 1, "at": "q = (1/9, 0, 0)", "equivalent_wavevectors": 6, "frequency_cm-1": 27, "speed_km_per_s": 3.2, "lifetime_ps": 9.6, "percent_of_heat": 1.9}, {"branch": 5, "at": "q = (0, 1/9, 1/3)", "equivalent_wavevectors": 6, "frequency_cm-1": 72, "speed_km_per_s": 5.7, "lifetime_ps": 3.4, "percent_of_heat": 1.8}], "heat_capacity_weighted_anharmonic_linewidth_percent_of_frequency": 2.7, "cubic_forces_at_classical_thermal_displacements_percent_of_harmonic": 19, "four_phonon_percent_of_heat_carrying_phonons_scattering": 13, "tunnelling_percent_of_conductivity": 15}, "structure": {"cell": {"a": 5.195, "c": 15.22}, "sites": [["Sr", "2b", 0, 0, 0], ["Al", "4d", "1/3", "2/3", 0.1446], ["Si", "4d", "1/3", "2/3", 0.3606], ["O", "4d", "1/3", "2/3", 0.2565], ["O", "12g", 0.0124, 0.41, 0.3993]], "relaxed_in": "r²SCAN", "starting_structure": "a calculated one from the Materials Project"}, "ground_state": {"method": "r²SCAN", "program": "dft", "energy_above_hull_meV_per_atom": 8, "magnetic_order": "none"}, "notes_on_the_results": {"notes": ["The conductivity would be 15% higher without four-phonon scattering, and unchanged in the relaxation-time approximation.", "Our own correction for the longest sound waves, which phono3py's mesh samples poorly, gives 10% of the conductivity.", "The grains' walls are taken to scatter every phonon. The conductivity in grains includes 0.52 W/(m K) of tunnelling, which was calculated again with the walls' scattering added to the modes' widths. The values by axis within one grain include tunnelling.", "Tunnelling isn't calculated again for the mean values without four-phonon scattering and with one isotope of each element, but is held at 0.52 W/(m K).", "By the fitted force constants, the lowest optical mode at Γ is 69 cm⁻¹, moving the atoms mostly perpendicular to c, with 55% of its kinetic energy on O (40% on O2 and 15% on O1), 23% on Si and 22% on Al; and the lowest mode of the waves that double the cell, at A, is 36 cm⁻¹, moving the atoms mostly perpendicular to c, with 40% of its kinetic energy on O (30% on O2), 26% on Sr, 17% on Si and 17% on Al. Under 40 cm⁻¹ the fit can be off by tens of cm⁻¹, and can hide a weak instability. A mode can be low because its atoms are heavy, so these shares needn't show which atom is held most loosely.", "A separate calculation of its harmonic spectrum, by frozen waves, found no imaginary mode at its own wavevectors.", "The remaining notes are on the crystal's structure and ground state.", "The crystal lies 8 meV per atom above another structure of this formula, one from OQMD in space group P2_1/c."]}, "run_times": {"this_property": ["Drawing of randomly displaced supercells: 2 s on 4 vCPUs (AMD EPYC).", "r²SCAN single point, 58 runs: from 6 s (78 atoms, 3 k-points) to 30 s (130 atoms, 2×2×2 k-mesh) on 16 vCPUs (AMD EPYC), summing to 11 min.", "r²SCAN DFPT permittivity and Born charges with their ground state (26 atoms, 36 k-points, further k-points of its own for the field's response): 19 s on 16 vCPUs (AMD EPYC).", "phono3py and FourPhonon, phonon Boltzmann transport with three-phonon scattering and randomly sampled four-phonon processes, after a fit of force constants to given forces (26 atoms, 243 three-phonon q-points): 4.2 min on 16 vCPUs (AMD EPYC).", "Together these used 4.2 vCPU-hours."]}}